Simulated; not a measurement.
{"material": "amorphous Zr₆₇Ti₂₅Ta₈ oxide", "nominal_atomic_percent": {"O": 67.11, "Ta": 2.63, "Ti": 8.22, "Zr": 22.04}, "how_its_cells_were_made": "The learned potential PET-MAD-S 1.6 cooled 6 melts of about 99 atoms (starting temperature 3500 to 3900 K) at 77 to 87 K/ps, with its pressure corrected to DFT's, to 45% of their starting temperature, and then to 300 K in a few ps. VASP, in r²SCAN+rVV10 without spin, then relaxed each glass's atoms and volume at 0 K. Springs kept the hot anions from pairing. So fast a quench leaves more disorder than a real glass has, and the composition may really crystallise or unmix.", "cell": "Number 3 of 6. One cell's values scatter about the glass's.", "atoms_in_the_cell": {"O": 65, "Ta": 2, "Ti": 8, "Zr": 22}, "structure": {"method": "A learned potential's quench, last relaxed in r²SCAN+rVV10 by our DFT code.", "cubic_cell_side_angstrom": 10.474, "positions_angstrom": {"O": [[7.56, 4.73, 2.57], [2.9, 3.94, 8.97], [7.28, 1.64, 0.32], [9.82, 1.19, 9.01], [7.26, 0.28, 4.6], [7.83, 7.59, 4.1], [8.96, 8.04, 6.42], [4.55, 2.84, 4.5], [8.13, 6.25, 8.18], [0.97, 4.86, 5.91], [8.12, 7.18, 0.28], [9.84, 9.12, 3.59], [0.37, 6.9, 1.1], [5.37, 8.47, 10.41], [9.87, 9.55, 0.94], [0.4, 5.07, 9.28], [1.5, 9.86, 7.96], [5.66, 6.0, 7.33], [9.38, 2.35, 5.24], [2.25, 9.85, 3.18], [4.17, 8.08, 3.65], [3.38, 4.02, 6.4], [3.93, 10.35, 1.12], [4.88, 0.18, 3.98], [1.89, 8.75, 0.12], [2.79, 5.02, 3.73], [5.75, 5.8, 4.77], [6.08, 7.17, 2.33], [4.99, 4.57, 1.85], [4.33, 1.32, 6.9], [4.78, 0.71, 9.31], [0.7, 6.82, 7.54], [0.46, 3.67, 3.34], [7.8, 2.29, 2.97], [5.67, 3.51, 7.84], [6.02, 8.67, 5.73], [1.65, 1.27, 0.41], [2.98, 6.62, 9.04], [7.7, 9.85, 9.91], [9.71, 5.88, 3.24], [2.45, 1.58, 8.49], [1.81, 4.03, 0.99], [5.4, 1.73, 2.18], [4.85, 3.06, 10.34], [10.04, 2.79, 0.59], [8.68, 5.49, 5.6], [3.06, 6.32, 1.51], [1.34, 7.36, 3.55], [8.17, 3.75, 7.74], [6.58, 8.28, 8.09], [3.37, 9.71, 5.82], [3.15, 6.98, 5.84], [9.93, 8.44, 8.95], [6.96, 3.16, 5.11], [10.21, 1.11, 2.52], [0.93, 8.6, 5.66], [1.7, 1.56, 5.59], [4.01, 9.04, 8.23], [6.97, 9.79, 2.11], [9.7, 0.1, 6.31], [7.11, 0.79, 7.43], [7.44, 4.38, 10.32], [2.51, 2.13, 2.95], [5.33, 5.78, 9.8], [0.13, 3.12, 7.64]], "Ta": [[4.26, 2.5, 8.62], [4.94, 7.5, 8.95]], "Ti": [[6.93, 4.85, 8.71], [3.59, 0.63, 2.76], [2.52, 0.56, 6.76], [8.14, 8.2, 9.33], [0.91, 2.38, 1.91], [2.68, 8.41, 4.75], [6.15, 1.76, 3.95], [10.46, 9.09, 7.14]], "Zr": [[9.15, 0.82, 0.39], [8.77, 3.96, 4.1], [0.91, 2.98, 9.47], [2.77, 10.36, 9.81], [2.45, 5.72, 7.11], [5.55, 10.11, 7.11], [3.71, 4.87, 0.24], [7.12, 7.01, 6.24], [6.12, 8.89, 3.67], [6.0, 0.02, 0.55], [5.39, 4.14, 5.84], [6.59, 3.3, 1.34], [7.97, 6.63, 2.17], [9.92, 7.41, 4.69], [0.97, 7.13, 9.62], [9.19, 0.55, 4.24], [8.87, 1.79, 7.31], [9.86, 5.01, 7.4], [1.25, 5.52, 2.42], [4.49, 6.09, 3.1], [0.85, 8.84, 2.0], [2.28, 3.34, 4.75]]}}, "density": {"method": "The volume that VASP's r²SCAN+rVV10 gave after the learned potential's quench.", "known_error": "It was 4% from the measured density (root mean square) in 45 oxide glasses and dense films.", "g_per_cm3": 5.48}, "thermal_conductivity": {"method": "Calculated by the harmonic theory of Allen and Feldman, in r²SCAN+rVV10 without spin, by our plane-wave PAW DFT code. That relaxed the cell's atoms again at its volume, to 0.003 eV/Å, and found its force constants by perturbation theory, at 500 eV and Γ. They were interpolated to 4×4×4 wavevectors, with the long-ranged forces of the Born charges. A mode's diffusivity sums its couplings to the others by the heat flux, and we gave that sum's delta function a Gaussian's standard deviation of 1.2 meV, which is four spacings of the lower half of the modes. The modes have Bose–Einstein statistics, and the structure is frozen at every temperature. Anharmonicity, the long free paths of sound waves, any electrons' heat and a film's interfaces are left out.", "known_error": "It usually reads low, and it failed its check on films. For about 55 bulk oxide glasses at room temperature, it gave a median 0.8 of the measured value, and 0.65 to 1.1 for eight in ten. About a quarter of those were measured as diffusivities, which we multiplied by our own heat capacities. For 19 oxide and nitride films the median was 0.8 too, but that range was 0.5 to 1.6, and it predicted the changes between one laboratory's films no better than assuming none. In–Zn and In–Ga–Zn oxides read 0.45 to 0.75, and no oxide of Hf or Zr could be checked. Other temperatures are nearly unchecked, and the cold values can be much lower still, as Si₃N₄'s was at 100 K.", "at_300_k_w_per_m_k": 1.08, "along_x_y_and_z_at_300_k_w_per_m_k": [1.02, 1.1, 1.1], "by_temperature_w_per_m_k": {"100 K": 0.491, "150 K": 0.714, "200 K": 0.878, "250 K": 0.994, "300 K": 1.08, "400 K": 1.18, "500 K": 1.23, "600 K": 1.27}}, "dielectric_response": {"method": "Perturbation theory in r²SCAN+rVV10 by our DFT code, on a shifted 2×2×2 mesh, with the ions' part from the harmonic modes at Γ. One soft mode can dominate that part in a cell.", "known_error": "These weren't themselves checked against measurements. In 356 oxide cells both constants were a median 2% above those of a method in VASP, whose static constant erred by about 25% against measured oxides. That one was 1.6 to 1.8 times too high for five of nine films with much La or Zr, and only 0.4 to 0.6 of the four highest measured constants, those of Nb₂O₅, SrTa₂O₆, LaLuO₃ and a bismuth borate.", "electronic_dielectric_constant": 5.05, "static_dielectric_constant": 28.5, "mean_born_charges_e": {"O": -2.62, "Ta": 5.87, "Ti": 5.1, "Zr": 5.34}}, "run_times": ["r²SCAN+rVV10 relaxation, perturbation theory with a field and Allen–Feldman sums in our DFT code (97 atoms): 481 s on 16 vCPUs (AMD EPYC)."]}